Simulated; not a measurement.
{"what": "Modifying a surface, as before an etch: H replaced by Cl, on Si(100)-(2×1), with one H on each dimer atom", "coverage": "1 exchange in the cell, which is 0.8 per nm², or 1/8 for each (1×1) cell of the unreconstructed face", "series": "The coverage changes, through 1, 2, 4, 6 and 8 in the cell.", "method": "Plane-wave PAW DFT in our DFT code, with a smooth cutoff centred on 570 eV, a Γ-centred 3×3 mesh, a dipole correction, and Gaussian smearing of 0.02 eV, extrapolated to zero. Slabs and gases were relaxed in r²SCAN+rVV10. RPBE, rev-vdW-DF2 and HSE06 are single points on the r²SCAN+rVV10 structures and lattice, and of those only rev-vdW-DF2 has dispersion. The cell keeps the untreated lattice, so a modified layer can be strained. Energies have no zero-point, thermal or spin–orbit terms, and none is a barrier. Each slab's energy had a search for lower electronic states, spin-polarised ones included (a lighter one in HSE06). Each gas is the lowest of a few shapes, in each functional's own lowest spin, which needn't be the measured ground state.", "starting_surface": "H₂₄Si₅₆, over 118.2 Å². The slab was cut from the bulk crystal, with 7 atomic layers and an H-capped back. The lowest 2 layers and their H are held. This is the flat monohydride, whereas a wafer that was last cleaned in HF is rougher and richer in H.", "search": "Basin hopping with short anneals, on the learned potentials PET-MAD-XS and PET-MAD-S (1.6), which have no spin, tried 4,573 structures, with the added atoms on the surface, in its bonds and beneath it. The lowest structures on like materials and with other added elements were also tried here, first on a learned potential. The surface's own atoms could move, but none was added or lost beyond the exchange, which fixes only the net composition. A structure didn't count if a molecule had come off (but for a hydride that hydrogen bonds hold), if two like added atoms had bonded, if one lay among the held atoms, or if it stood over 6 Å above the starting top. DFT calculated 2 of them and relaxed 2, with PET-MAD-S choosing the optimiser's steps. The lowest in this cell needn't be the real surface's form, nor one that it can reach.", "known_errors": "This kind's check against measurements passed for structures, and missed for energies and levels. In r²SCAN+rVV10, 25 bond lengths of adatoms on metals, Si and Ge were off by a mean 1.3% (0.03 Å), and the commonest site was right in all 30 layers, though for I on Ni(100) the lowest structure was a rebuilt one, and not the measured overlayer. It overbound H, O, Cl and I on metals by a mean 12% of the bond to the free atom (0.41 eV in 14 cases, against a mark of 8%), and by 28% in the four with a halogen. On those 14, rev-vdW-DF2 erred by 12% and RPBE by 5%. They take the lowest calculated coverage, which can be below the measured one. In r²SCAN+rVV10, eight changes of a work function, ionisation energy or electron affinity were off by a mean 38% (0.51 eV, against a mark of 25%), and 11 of 12 measured signs were right. The largest error was 87% (2.6 eV), for O on diamond, where the search found a rebuilt layer that the real surface needn't have. No binding energy was checked on a semiconductor. Against nine measured enthalpies of reactions among main-group gases, the bare electronic energies were off by a mean 2% (0.16 eV) in r²SCAN+rVV10, 8% in RPBE, 5% in rev-vdW-DF2 and 2% in HSE06. Against four of tungsten's fluorides, which also lack spin–orbit coupling, r²SCAN+rVV10 overbound by a mean 7% (0.9 eV). Removal energies haven't been checked against measurements, and aren't etch rates. They can jump by several eV between coverages, with how well the hole heals. Of about 1,600 whose remaining atoms another calculation also reached, a fifth were over 10% lower with the rest in its lowest known form. RPBE's removal energies can be far below the others'. In one test each on Si, TiN and HfO₂, relaxing the slabs in RPBE at its own volume raised them by 1, 5 and 19% (up to 0.65 eV), which closed under a fifth of that difference. A second search, twice as hard and from another seed, ended over 0.05 eV a cell above or below the first in 3 of 78 plain overlayers, and in 33 of 76 rebuilt layers. Those 33 differed by a median 3% of the mean reaction energy (0.04 eV), and four by over 10%. On the same structures and one k-point, VASP differed from our DFT code by a mean 0.7% in both 173 reaction energies (0.01 eV) and 100 removal energies (0.03 eV).", "lowest_structure_in_r²SCAN+rVV10": "The added atoms lie on the surface, and break none of its back bonds.", "reaction_energies_eV (negative is downhill)": [{"reaction": "H(surface) + HCl(g) → Cl(surface) + H₂(g)", "mean_from_the_starting_surface": {"r²SCAN+rVV10": -0.85, "RPBE": -0.65, "rev-vdW-DF2": -0.85, "HSE06": -0.66}, "methods_on_its_sign": "they agree"}, {"reaction": "H(surface) + 1/2 Cl₂(g) → Cl(surface) + 1/2 H₂(g)", "mean_from_the_starting_surface": {"r²SCAN+rVV10": -1.81, "RPBE": -1.55, "rev-vdW-DF2": -1.71, "HSE06": -1.64}, "methods_on_its_sign": "they agree"}], "taking_off_an_atom": {"about": "The energy to take one atom of the surface into the gas, alone or with ligands from within 5 Å. PET-MAD-S ranked up to 12 unlike atoms that have enough within that reach, mostly with only their own and the nearest others, and DFT relaxed what the easiest of those left behind. That had no further search, so each value is an upper bound on its reaction's energy in this cell. A lone atom was taken from a modified site. Bonds and moves are net changes, since a like atom can drop into the hole. Only these products were tried.", "from_this_surface": [{"leaves_as": "SiCl(g)", "its_unpaired_electrons_in_r²SCAN+rVV10": 1, "energy_eV": {"r²SCAN+rVV10": 6.31, "RPBE": 5.3, "rev-vdW-DF2": 5.87, "HSE06": 6.18}, "methods_on_the_sign": "they agree", "bonds_cut": {"Si–Si": 3}, "its_ligands": "It had 1 of its 1 ligand already.", "atoms_tried": 4, "largest_move_of_the_rest_Å": 1.04, "with_the_rest_in_its_lowest_known_form": {"about": "Another calculation reached a lower structure of the remaining atoms, by taking SiI off the surface with H replaced by I (1 in the cell). Getting there from this one may take several hops, which weren't calculated.", "energy_eV": {"r²SCAN+rVV10": 6.15, "RPBE": 5.17, "rev-vdW-DF2": 5.7, "HSE06": 6.04}}}], "from_the_starting_surface": [{"leaves_as": "SiH(g)", "its_unpaired_electrons_in_r²SCAN+rVV10": 1, "energy_eV": {"r²SCAN+rVV10": 6.92, "RPBE": 6.04, "rev-vdW-DF2": 6.48, "HSE06": 6.86}, "methods_on_the_sign": "they agree", "bonds_cut": {"Si–Si": 3}, "its_ligands": "It had 1 of its 1 ligand already.", "atoms_tried": 3, "largest_move_of_the_rest_Å": 1.04, "with_the_rest_in_its_lowest_known_form": {"about": "Another calculation reached a lower structure of the remaining atoms, by taking SiI off the surface with H replaced by I (1 in the cell). Getting there from this one may take several hops, which weren't calculated.", "energy_eV": {"r²SCAN+rVV10": 6.76, "RPBE": 5.9, "rev-vdW-DF2": 6.31, "HSE06": 6.73}}}]}, "the_modified_layer": {"about": "All in r²SCAN+rVV10, as means over each group. For the surface's own atoms, two numbers are the values before and after the modification. Bonds are judged by distance. A back bond joins two of the starting surface's atoms, other than H and terminal groups, and counts as broken once it's 25% longer or another atom has gone into it. ICOHP (more negative for a stronger covalent bond, and not a bond energy) and the bond order ICOBI come from our DFT code's own, still provisional projection, and compare only between bonds of the same elements. Bader's charges are left out where their basins are in doubt. Löwdin's depend on the projection, and show only trends.", "added_atoms": [{"atoms": "1 Cl, bonded to 1 Si", "height_over_those_Å": 1.94, "Bader_charge_e": -0.78, "Löwdin_charge_e": -0.24, "Cl–Si": {"length_Å": 2.084, "ICOHP_eV": -6.87, "ICOBI": 0.87}}], "lowest_and_highest_added_atom_over_the_starting_top_Å": [0.5, 0.5], "mean_distance_to_the_nearest_like_added_atom_Å": {"Cl": 10.87}, "the_surface's_atoms": [{"atoms": "1 Si, bonded to 1 Cl of the added atoms", "rise_Å": -0.04, "Bader_charge_e": [0.68, 0.61], "change_of_Löwdin_charge_e": 0.22, "back_bonds_an_atom": {"before": 3.0, "kept": 3.0}, "kept_back_bonds": {"to": "Si", "length_Å": [2.373, 2.373], "ICOHP_eV": [-5.35, -5.35], "ICOBI": [0.934, 0.899]}}], "broken_back_bonds_in_the_cell": 0}, "levels_eV": {"about": "The edges are the highest filled and lowest empty levels on the mesh, from the vacuum over the top face. The whole slab's are often states of its untreated back. They are a thin slab's, which may be surface states, and aren't the bulk's ionisation energy or electron affinity.", "edges": {"r²SCAN+rVV10": {"before": {"whole_slab": [-5.22, -3.77]}, "after": {"whole_slab": [-5.42, -3.99]}}, "HSE06": {"before": {"whole_slab": [-5.46, -3.59]}, "after": {"whole_slab": [-5.68, -3.82]}}}, "rise_of_the_vacuum_level_over_the_held_atoms'_potential": {"r²SCAN+rVV10": 0.21, "RPBE": 0.2, "rev-vdW-DF2": 0.2, "HSE06": 0.22}}, "other_structures": {"others_that_r²SCAN+rVV10_relaxed_to_within_0.01_to_0.2_eV_a_cell": 0, "some_with_other_sites_or_bonds (which needn't be the next lowest)": [{"r²SCAN+rVV10_energy_above_this_one_eV_a_cell": 0.54, "added_atoms": "1 Cl bonded to 1 Si. Broken bonds of the surface's own: 2. New ones: 2."}]}, "structure": {"about": "Relaxed in r²SCAN+rVV10, in Cartesian Å, and without its 52 deepest atoms.", "cell": [[10.872, 0.0, 0.0], [0.0, 10.872, 0.0], [0.0, 0.0, 30.0]], "added": ["Cl 10.84 2.75 12.84"], "others": ["H 2.56 0.15 12.35", "H 8.03 5.56 12.34", "H 5.30 2.84 12.34", "H 10.74 8.28 12.34", "H 2.84 5.30 12.34", "H 8.28 10.75 12.34", "H 5.56 8.02 12.34", "Si 7.65 5.94 10.95", "Si 3.22 4.93 10.95", "Si 8.66 10.36 10.95", "Si 10.37 8.66 10.95", "Si 4.93 3.22 10.95", "Si 5.94 7.64 10.94", "Si 2.21 0.50 10.94", "Si 0.51 2.21 10.91", "Si 6.72 4.15 9.73", "Si 9.43 6.87 9.73", "Si 4.15 6.71 9.73", "Si 6.87 9.43 9.73", "Si 4.00 1.43 9.73", "Si 1.28 9.59 9.72", "Si 9.58 1.28 9.71", "Si 1.44 4.01 9.71", "Si 5.44 10.87 8.49", "Si 2.72 8.15 8.49", "Si 8.15 2.72 8.48", "Si 10.87 5.44 8.48"]}, "run_times": ["r²SCAN+rVV10 relaxation of the starting surface in our DFT code, with other functionals' single points (80 atoms): 309 s on 16 vCPUs (AMD EPYC).", "r²SCAN+rVV10 relaxations of a gas in our DFT code, with other functionals' single points, 5 runs (2 atoms): 29 to 682 s each on 8 vCPUs (AMD EPYC).", "relaxations with the treatment undone, on the learned potential PET-MAD-S (1.6): 124 s on 16 vCPUs (AMD EPYC).", "r²SCAN+rVV10 relaxations of the surfaces that products leave behind, in our DFT code, with other functionals' single points, 2 runs (78 atoms): 731 to 1,524 s each on 16 vCPUs (AMD EPYC).", "HSE06 single points in our DFT code, from r²SCAN+rVV10's states, 2 runs (80 atoms): 45 to 49 s each on one H200.", "a look for atoms to remove, on the learned potential PET-MAD-S (1.6), 2 runs: 27 to 32 s each on 16 vCPUs (AMD EPYC).", "basin hopping on the learned potentials PET-MAD-XS and PET-MAD-S (1.6), 2 runs (80 atoms): 913 to 923 s each on 16 vCPUs (AMD EPYC).", "r²SCAN+rVV10 relaxations of a coverage's candidates in our DFT code, with other functionals' single points (80 atoms): 657 s on 16 vCPUs (AMD EPYC).", "relaxations with a learned potential, and not DFT, 2 runs (80 atoms): 1 s each on one shared H100."]}